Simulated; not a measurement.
{"formula": "KNaUBr6", "space_group": "P-31c", "property": "Bader charges", "method": {"name": "r²SCAN+U (U = 1 eV on uranium), with Bader's analysis of the density", "program": "our DFT code", "known_error": "In our tests on over 100 crystals, our DFT code's and VASP's mean charges of an element differed by 0.01 e in the median, and by about 0.3 e at most, in perchlorates, where our DFT code's match a calculation with all the electrons."}, "notes": ["A Bader charge is not an oxidation state: in a salt it's usually smaller, and in an alloy it also counts how the atoms share the space.", "Our own script averages the atoms' charges, and gives any maximum of the density on a bond between two like atoms of a non-metal or metalloid to those atoms.", "The values leave out spin–orbit coupling.", "The remaining notes are on the crystal's structure and ground state.", "The ground state's moments on uranium are the spins alone, without the orbital moments that spin–orbit coupling brings. The real moments on uranium, and their order, may be quite different, or they may vanish.", "In our tests on UO₂, CeO₂ and CeF₃, the gap in r²SCAN+U was about 1 to 3 eV too narrow (against the measured gaps in Chen and Kaltsoyannis, J. Phys. Chem. C 126, 11426, 2022; Lukens et al., Chemical Science, 2023; and Itoh et al., Journal of Luminescence, 2009).", "With spin–orbit coupling a gap in r²SCAN+U is usually too narrow, so it needn't be nearer the real one than the gap without.", "r²SCAN+U can choose the wrong magnetic order, or give one to a crystal that really has none."], "caution": "The crystal's structure or ground state is in some doubt; see the notes after the results.", "structure": {"cell": {"a": 7.438, "c": 14.072}, "sites": [["K", "2b", 0, 0, 0], ["Na", "2c", "1/3", "2/3", 0.25], ["U", "2d", "2/3", "1/3", 0.25], ["Br", "12i", 0.0176, 0.3726, 0.6341]], "relaxed_in": "r²SCAN+U (U = 1 eV on uranium)", "starting_structure": "a calculated one from the Alexandria database"}, "values": {"mean_charges_e": {"K": 0.87, "Na": 0.88, "U": 2.28, "Br": -0.67}, "mean_basin_volumes_Å3": {"K": 23.2, "Na": 9.8, "U": 20.3, "Br": 45.0}}, "ground_state": {"method": "r²SCAN+U", "program": "our DFT code", "energy_above_hull_meV_per_atom": 7, "magnetic_order": "ferromagnetic", "kind_of_order_is_decided_in_this_method": false}, "notes_on_the_results": {"notes": ["The basins leave out 4% of the cell, where the density is under 0.001 electrons per bohr³.", "The remaining notes are on the crystal's structure and ground state.", "The magnetic order is undecided, since the lowest states are too close to rank with confidence. The spins lie 7.4 Å or more apart and hardly couple, so they would be paramagnetic at all but the lowest temperatures."]}, "run_times": {"this_property": ["Our DFT code, r²SCAN+U single point with Bader charges (18 atoms, 75 k-points, spin-polarised): 20 s on 16 vCPUs (AMD EPYC)."]}}